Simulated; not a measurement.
{"formula": "Sr4RhZn3", "space_group": "Pmm2", "property": "Bader charges", "method": {"name": "r²SCAN, with Bader's analysis of the density", "program": "our DFT code", "known_error": "In our tests on over 100 crystals, our DFT code's and VASP's mean charges of an element differed by 0.01 e in the median, and by about 0.3 e at most, in perchlorates, where our DFT code's match a calculation with all the electrons."}, "notes": ["Sites are numbered by element in the order of the structure's list, and are given only where an element's atoms differ by 0.05 e or more.", "A Bader charge is not an oxidation state: in a salt it's usually smaller, and in an alloy it also counts how the atoms share the space.", "Our own script averages the atoms' charges, and gives any maximum of the density on a bond between two like atoms of a non-metal or metalloid to those atoms.", "Electrons between the atoms, as in an electride, count as an atom's unless the density has a maximum there."], "structure": {"cell": {"a": 4.446, "b": 4.582, "c": 11.69}, "sites": [["Sr", "1a", 0, 0, 0], ["Sr", "1b", 0, 0.5, 0.4675], ["Sr", "1c", 0.5, 0, 0.6971], ["Sr", "1d", 0.5, 0.5, 0.2031], ["Rh", "1a", 0, 0, 0.2901], ["Zn", "1b", 0, 0.5, 0.7896], ["Zn", "1c", 0.5, 0, 0.3913], ["Zn", "1d", 0.5, 0.5, 0.8993]], "relaxed_in": "r²SCAN", "starting_structure": "a calculated one from the Alexandria database"}, "values": {"mean_charges_e": {"Sr": 1.23, "Rh": -1.75, "Zn": -1.06}, "charges_of_unlike_sites_e": {"Zn1": -1.17, "Zn2": -0.83, "Zn3": -1.17}, "mean_basin_volumes_Å3": {"Sr": 23.9, "Rh": 38.0, "Zn": 34.9}}, "ground_state": {"method": "r²SCAN", "program": "our DFT code", "energy_above_hull_meV_per_atom": 25, "magnetic_order": "none"}, "run_times": {"this_property": ["Our DFT code, r²SCAN single point with Bader charges (8 atoms, 384 k-points): 46 s on 4 vCPUs (AMD EPYC)."]}}